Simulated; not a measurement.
{"formula": "Li2Nb4O11", "space_group": "C2/m", "property": "large polarons", "method": {"name": "r²SCAN+rVV10, by Fröhlich's model and Feynman's solution of it, from the band masses, the Born charges and the vibrations at Γ, with the response to a field in r²SCAN", "program": "dft", "known_error": "In our tests on six simple semiconductors and halides, the electrons' coupling lay within 20% of the value that follows from measurements in five (listed by Devreese, arXiv:cond-mat/0004497) and was half of it in CuCl (whose measured phonon we took from memory), and holes, edges of d or f bands and compounds of Pb, Bi or Po weren't tested."}, "notes": ["Masses are in electron masses, at the polar phonons' energy from each band edge, and α is the Fröhlich coupling. The model leaves out short-range forces, which can trap a carrier whatever its α.", "Here k is in the reciprocal vectors of the cell that is given.", "The remaining notes are on the crystal's structure and ground state.", "In a wide-gap oxide of Ti, V, Nb, Ta, Mo or W, the gap in r²SCAN+rVV10 is typically 0 to 15% below the measured edge of absorption, by our tests."], "caution": "Some of these results are doubtful; see the notes after them.", "structure": {"cell": {"a": 15.499, "b": 3.735, "c": 9.365, "beta": 124.78}, "sites": [["Li", "4i", 0.0991, 0, 0.7317], ["Nb", "4i", 0.1509, 0, 0.1342], ["Nb", "4i", 0.3667, 0, 0.57], ["O", "2a", 0, 0, 0], ["O", "4i", 0.1688, 0, 0.4166], ["O", "4i", 0.1685, 0, 0.9676], ["O", "4i", 0.3127, 0, 0.3338], ["O", "4i", 0.348, 0, 0.788], ["O", "4i", 0.4966, 0, 0.3301]], "relaxed_in": "r²SCAN+rVV10", "starting_structure": "a calculated one from the Materials Project"}, "values": {"electron_frohlich_coupling": null, "electron_polaron_binding_meV": null, "electron_polaron_mass_m_e": null, "hole_frohlich_coupling": null, "hole_polaron_binding_meV": null, "hole_polaron_mass_m_e": null, "mean_longitudinal_polar_phonon_meV": null}, "ground_state": {"method": "r²SCAN+rVV10", "program": "dft", "energy_above_hull_meV_per_atom": 111, "magnetic_order": "none"}, "notes_on_the_results": {"notes": ["A vibration at Γ is imaginary, at 200i cm⁻¹, so the crystal would distort. That vibration's kinetic energy is 92% Li.", "ε∞ is 3.92. What follows is for the undistorted crystal, and leaves out any vibration that stays imaginary with the long wave's own field. By the others, 1/ε∞ − 1/ε₀, as a mean over directions, is 0.206. The longitudinal polar modes that screen most lie between 31 and 118 meV. One mean stands for them only roughly. Of all this, only ε∞ counts as a value.", "Electrons, at the zone-boundary point k = (0, 0, 0.5): the conductivity mass is 1.4, and α uses ⟨√m⟩² = 2.2. Summed over the polar modes, α is 4.76, and with a mean phonon of 63 meV the length √(ħ/2mω) is 5.3 Å. The polaron is bound by 323 meV, and its mass is 17. With the band's anisotropy, the coupling is taken to add to the polaron's mass as α = 6.76 would in a round band. By direction and band, the masses run from about 0.68 to 42 or more, so one mass stands for them only roughly. The polaron's mass is unsure, since at so strong a coupling it rises steeply with any error in α, and the carrier may trap itself. None of these numbers for the electrons counts as a value, since the crystal would distort.", "Holes, at the zone-boundary point k = (0, 0, 0.5): the conductivity mass is 2.9, and α uses ⟨√m⟩² = 4.4. Summed over the polar modes, α is 6.23, and with a mean phonon of 68 meV the length √(ħ/2mω) is 3.6 Å. The polaron is bound by 476 meV, and its mass is 300. With the band's anisotropy, the coupling is taken to add to the polaron's mass as α = 9.81 would in a round band. By direction and band, the masses run from about 1.1 to 14 or more, so one mass stands for them only roughly. The polaron's binding and mass are unsure, since so strongly coupled a carrier may well trap itself and hop, which a large polaron's model doesn't describe. None of these numbers for the holes counts as a value, since the crystal would distort, and since in r²SCAN+rVV10 another valley at the zone-boundary point k = (0.5, 0.5, 0), or a flat stretch of the band, lies within 0.05 eV of their edge, and the model leaves that out.", "The remaining notes are on the crystal's structure and ground state.", "Another structure of this formula, one from the Materials Project in space group C2/c, lies 56 meV per atom below the crystal."]}, "run_times": {"this_property": ["r²SCAN+rVV10 finite-difference Γ-point phonons with their ground state (17 atoms, 40 k-points): 3.5 min on 16 vCPUs (Intel Xeon).", "r²SCAN DFPT permittivity and Born charges with their ground state (17 atoms, 40 k-points, further k-points of its own for the field's response): 14 s on 16 vCPUs (AMD EPYC).", "r²SCAN+rVV10 single point with band energies, 3 runs (17 atoms, 40 k-points): from 7 s (bands at 28 k-points) to 16 s (bands at 105 k-points) on 16 vCPUs (Intel Xeon), summing to 31 s.", "r²SCAN+rVV10 single point with band energies, 2 runs (17 atoms, 40 k-points): 11 s (bands at 11 k-points) and 12 s (bands at 22 k-points) on 4 vCPUs (Intel Xeon).", "Together these used 69 vCPU-minutes."]}}